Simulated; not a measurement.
{"what": "The least recoil energy that knocks SiCl off a surface, as in sputtering and in the ion step of plasma atomic layer etching", "surface": "α-cristobalite SiO₂(101) with 4.9 single silanols per nm², then modified (added HCl: 1 in the cell, or 0.6 per nm²)", "kick": "It's given to the group SiCl, led by its Si, along the outward normal. All its atoms get the same velocity, whereas a real collision usually hits one. Of a recoil of the Si alone, only 44% would be the motion of the group as a whole, so its threshold could be quite different.", "series": "Other records change the material, its ending, the modifier, its coverage, the kicked atoms or the angle.", "method": "Born–Oppenheimer molecular dynamics in plane-wave PAW DFT, with r²SCAN in VASP, a cutoff of 400 eV and no dipole correction. It has Γ alone, Gaussian smearing of 0.08 eV, whose free energy it follows, and the PAW files Cl, H, O and Si.", "search": "The kicked atoms are given one common velocity, and the rest start still, at 0 K. Velocity Verlet moves them on VASP's forces, with no thermostat and a time step that keeps each move under about 0.1 Å. As bonds stretch, the electrons are solved again from spin-polarised starts, and a lower state is taken. A trial near the threshold then goes back to about where that state became the lower. The energy that it still gains is added to the outward motion of the kicked atoms and their ligands. A trial ends once the leading atom has turned back, or has come clear, with whatever it carries, by 2.5 Å more than the covalent radii's sum and at least 4 Å, or by 0.8 Å less once it's over the whole slab and pulled by under 0.2 eV/Å. One that does neither in 1.6 ps or 700 steps, or that nears the slab's next image, counts as not leaving. One that is clear counts as leaving if it has energy to spare. That is its kinetic energy along the normal, less the binding that remains and the numerical drift of the total energy, of which a hot molecule, or one with atoms that weren't kicked, is charged only its rise's share. The binding comes from the slab and the fragment calculated apart, each neutral and as it stands. Kicks are tried until one that takes it off and one that doesn't lie within 6%. That assumes that a stronger kick never does less, which can fail where the atom runs into others or can take them with it. Where that seemed likely, a weaker kick was tried too.", "limits": "This is one site and one direction, and counts only the first flight. What leaves is taken to be neutral, and the electrons stay in their lowest state that was found. Their total spin is free to change, which a real flight may be too quick for, and would then cost more. There are no vibrations, which would spread the threshold, and no spin–orbit coupling, which would lower it for a heavy open-shell atom. It isn't the ion energy at which sputtering begins, since an ion passes on only part of its energy, and that has to be turned outwards.", "check_against_measurements": "Three thresholds in r²SCAN were checked against electron-beam damage. A threshold's largest part is the energy to free an atom, which was checked by 24 elements' cohesive energies, without zero-point or spin–orbit terms. In r²SCAN those are a mean of 0.36 eV (6%) off, and the differences between elements 0.51 eV (25%), of which 94% have the right sign. The three thresholds meet the marks that were set beforehand, and those differences miss theirs, of 20%. Neither check has a surface of this sort, so it's unchecked.", "slab": "ClH₁₇O₆₄Si₃₂, over 163 Å². The slab was cut from the bulk crystal, with two sheets of tetrahedra. Its lowest layers are held at the bulk's places, and their cut bonds are capped with H. Its top was annealed with the learned potential PET-MAD-S 1.6, and r²SCAN+rVV10 then chose among several forms. The modified layer is the lowest, in r²SCAN+rVV10 in our DFT code, of those that learned potentials proposed after 3,279 trial structures. A plasma leaves a layer that is less ordered, and often thicker. Its lattice is r²SCAN+rVV10's, from our DFT code. Its free atoms were relaxed in r²SCAN in VASP, to a largest force of 0.04 eV/Å.", "threshold_in_r²SCAN": {"eV": 40.4, "between_eV": [39.29, 41.5], "found": "as the middle of those two kicks, to within 2.7%", "the_Si_leaves_just_above_it_as": "SiCl, so stretched that it may come apart", "ratio_to_the_frozen_removal_energy": 2.54}, "doubts": ["Some of these results are doubtful; see the notes after them."], "the_kicked_atoms": {"about": "In r²SCAN, before the kick. Bonds are judged by distance, up to 1.25 times the covalent radii's sum, but none is counted between a compound's cations, and only one for an H on a non-metal. Bader's charges scatter by about 0.1 e between like atoms.", "kicked_mass_Da": 63.5, "depth_of_the_Si_under_the_highest_atom_Å": 3.51, "bonds_to_the_rest_Å": {"Si–O": [1.61, 1.61, 1.61]}, "bonds_within_the_group_Å": {"Si–Cl": [2.03]}, "Bader_charges_e": {"the_kicked_Si": 3.17, "the_whole_group": 2.42, "mean_of_the_atoms_that_hold_it": {"O": -1.62}}, "the_slab's_gap_on_these_k_points_eV": 6.67}, "frozen_removal_energy": {"about": "The energy to take the kicked atoms far away with every atom frozen, theirs and the slab's, as single points on the r²SCAN structure. The slab and the free atoms are each neutral, and each the lowest that a few starting spins led to. The other methods start from r²SCAN's electronic states, and only rVV10 has long-range dispersion. Nothing relaxes, so it's more than a desorption energy.", "eV": {"r²SCAN": 15.88, "r²SCAN+rVV10": 16.14, "PBEsol": 16.05, "RPBE": 14.36, "HSE06": 15.67}, "the_methods": "agree that it costs energy", "spread_eV": 1.78, "spread_%_of_r²SCAN's": 11.2, "moments_in_r²SCAN_μB": {"free SiCl": 1, "the slab that is left": 3.0}}, "trials_in_r²SCAN": [{"kick_eV": 22.54, "outcome": "the Si turned back", "kicked_atoms_that_tore_off_the_Si": ["Cl"], "others_that_flew_clear_and_were_taken_out": ["Cl, with 5.51 eV along the normal"], "after_fs": 67, "steps_calculated": 50, "highest_rise_of_the_group's_centre_Å": 2.4, "gained_by_changes_of_spin_state_eV": 0.02, "drift_of_the_total_energy_%_of_the_kick": 0.8}, {"kick_eV": 28.17, "outcome": "the Si turned back", "kicked_atoms_that_tore_off_the_Si": ["Cl"], "others_that_flew_clear_and_were_taken_out": ["Cl, with 10.11 eV along the normal"], "after_fs": 100, "steps_calculated": 91, "highest_rise_of_the_group's_centre_Å": 2.91, "gained_by_changes_of_spin_state_eV": 0.04, "drift_of_the_total_energy_%_of_the_kick": 0.4}, {"kick_eV": 35.21, "outcome": "the Si turned back", "kicked_atoms_that_tore_off_the_Si": ["Cl"], "others_that_flew_clear_and_were_taken_out": ["Cl, with 14.17 eV along the normal"], "after_fs": 105, "steps_calculated": 91, "highest_rise_of_the_group's_centre_Å": 3.4, "gained_by_changes_of_spin_state_eV": 0.02, "drift_of_the_total_energy_%_of_the_kick": 0.4}, {"kick_eV": 39.29, "outcome": "the Si turned back", "kicked_atoms_that_tore_off_the_Si": ["Cl"], "others_that_flew_clear_and_were_taken_out": ["Cl, with 13.83 eV along the normal"], "after_fs": 95, "steps_calculated": 92, "highest_rise_of_the_group's_centre_Å": 4.34, "gained_by_changes_of_spin_state_eV": 0.04, "drift_of_the_total_energy_%_of_the_kick": 0.3}, {"kick_eV": 41.5, "outcome": "SiCl leaves, and is so stretched that it may come apart", "kicked_atoms_that_tore_off_the_Si": ["Cl"], "after_fs": 82, "steps_calculated": 107, "highest_rise_of_the_group's_centre_Å": 6.18, "kinetic_energy_along_the_normal_eV": 16.29, "binding_that_remains_eV": 0.27, "spare_eV": 15.93, "gained_by_changes_of_spin_state_eV": 0.03, "drift_of_the_total_energy_%_of_the_kick": 0.3}, {"kick_eV": 43.84, "outcome": "SiCl leaves", "after_fs": 67, "steps_calculated": 93, "highest_rise_of_the_group's_centre_Å": 5.94, "kinetic_energy_along_the_normal_eV": 20.75, "binding_that_remains_eV": 0.3, "spare_eV": 20.36, "gained_by_changes_of_spin_state_eV": 0.05, "drift_of_the_total_energy_%_of_the_kick": 0.3}, {"kick_eV": 54.58, "outcome": "SiCl leaves", "after_fs": 50, "steps_calculated": 81, "highest_rise_of_the_group's_centre_Å": 5.48, "kinetic_energy_along_the_normal_eV": 34.74, "binding_that_remains_eV": 0.43, "spare_eV": 34.22, "gained_by_changes_of_spin_state_eV": 0.04, "drift_of_the_total_energy_%_of_the_kick": 0.2}], "the_slowest_flight_that_left": {"about": "In r²SCAN, after the kick of 41.5 eV. The rise, the kinetic energy and the pull are along the normal, for the centre of mass of the kicked atoms with any ligands that hung on them, less any that have broken away. Their moment is that within the PAW spheres, which hold only part of it.", "columns": ["fs", "rise_Å", "kinetic_energy_eV", "the_cell's_potential_energy_eV", "pull_back_eV_per_Å", "moment_μB"], "rows": [[4.82, 0.53, 38.63, 2.78, 9.49, 0.0], [9.72, 1.05, 33.02, 7.47, 11.54, 0.0], [14.73, 1.53, 27.95, 11.19, 8.38, 0.25], [20.75, 2.06, 24.56, 13.54, 5.34, 0.29], [26.05, 2.51, 22.78, 14.9, 3.12, 0.05], [32.43, 3.03, 21.21, 16.37, 2.93, 0.0], [39.09, 3.56, 19.72, 17.84, 2.7, 0.0], [45.03, 4.01, 18.57, 19.19, 2.35, 0.05], [52.24, 4.54, 17.53, 20.6, 1.49, 0.03], [58.61, 5.0, 17.0, 21.59, 0.9, 0.02], [66.24, 5.55, 16.63, 22.57, 0.51, 0.03], [72.92, 6.02, 16.43, 23.33, 0.32, 0.02]], "hardest_pull_eV_per_Å": 11.57, "at_a_rise_of_Å": 0.96, "as_SiCl_comes_clear": {"angle_from_the_normal_deg": 8, "kinetic_energy_of_its_sideways_motion_eV": 0.3, "kinetic_energy_of_its_rotation_and_vibration_eV": 0.22, "kinetic_energy_of_the_slab_eV": 0.97, "largest_move_of_an_atom_of_the_slab_Å": 1.57}}, "tests_of_the_method": {"The frozen removal energy in r²SCAN on a shifted 2×2 mesh": {"eV": 15.88, "difference_eV": 0.0, "difference_%": 0.0}}, "structure": {"about": "In Å, with atoms counted from 0.", "cell": [[12.857, 0.0, 0.0], [-2.052, 12.692, 0.0], [0.0, 0.0, 23.9]], "symbols": ["O", "O", "O", "O", "Si", "Si", "Si", "Si", "O", "O", "O", "O", "Si", "Si", "Si", "Si", "O", "O", "O", "O", "O", "O", "O", "O", "Si", "Si", "Si", "Si", "O", "O", "O", "O", "H", "H", "H", "H", "H", "H", "H", "H", "Si", "Si", "Si", "Si", "O", "O", "O", "O", "O", "O", "O", "O", "O", "O", "O", "O", "O", "O", "O", "O", "Si", "Si", "Si", "Si", "O", "O", "O", "O", "Si", "Si", "Si", "Si", "O", "O", "O", "O", "O", "O", "O", "O", "Si", "Si", "Si", "Si", "O", "O", "O", "O", "Si", "Si", "Si", "Si", "O", "O", "O", "O", "O", "O", "O", "O", "O", "O", "O", "O", "H", "H", "H", "H", "H", "Cl", "H", "H", "H", "H"], "positions": [[7.535, 10.621, 3.332], [5.86, 1.102, 3.332], [11.262, 7.448, 3.332], [2.133, 4.275, 3.332], [8.264, 12.061, 3.355], [6.589, 2.542, 3.355], [-0.866, 8.888, 3.355], [2.862, 5.715, 3.355], [9.266, 0.518, 3.774], [5.539, 3.691, 3.774], [10.942, 10.037, 3.774], [1.812, 6.864, 3.774], [3.929, 9.813, 3.843], [2.254, 0.294, 3.843], [7.656, 6.64, 3.843], [11.383, 3.467, 3.843], [5.402, 9.162, 3.898], [1.675, 12.335, 3.898], [9.129, 5.989, 3.898], [0.0, 2.816, 3.898], [4.058, 11.358, 4.29], [2.383, 1.84, 4.29], [7.785, 8.186, 4.29], [11.512, 5.013, 4.29], [6.907, 9.536, 4.345], [5.232, 0.017, 4.345], [10.634, 6.363, 4.345], [1.505, 3.19, 4.345], [9.48, 12.096, 4.414], [7.806, 2.577, 4.414], [0.351, 8.923, 4.414], [4.078, 5.75, 4.414], [8.755, 12.333, 2.0], [7.08, 2.814, 2.0], [-0.375, 9.16, 2.0], [3.353, 5.987, 2.0], [3.405, 9.703, 2.474], [1.73, 0.184, 2.474], [7.132, 6.53, 2.474], [10.859, 3.357, 2.474], [9.105, 1.718, 4.857], [5.372, 4.892, 4.852], [10.781, 11.239, 4.86], [1.655, 8.065, 4.858], [2.952, 9.024, 4.861], [-0.775, 12.195, 4.86], [6.682, 5.839, 4.866], [10.405, 2.677, 4.863], [6.936, 10.162, 5.83], [5.264, 0.652, 5.825], [10.609, 6.958, 5.847], [1.5, 3.828, 5.83], [8.929, 1.148, 6.361], [5.129, 4.326, 6.345], [10.62, 10.685, 6.37], [1.509, 7.5, 6.368], [5.556, 8.474, 7.283], [1.773, 11.679, 7.254], [9.221, 5.37, 7.433], [0.071, 2.176, 7.276], [6.304, 9.911, 7.29], [4.612, 0.401, 7.273], [10.016, 6.783, 7.337], [0.872, 3.583, 7.293], [5.262, 11.099, 7.632], [3.593, 1.6, 7.62], [9.025, 7.999, 7.695], [-0.132, 4.781, 7.697], [9.402, 1.325, 7.902], [5.652, 4.484, 7.868], [11.102, 10.895, 7.908], [2.005, 7.712, 7.901], [10.878, 0.732, 8.149], [7.122, 3.823, 7.981], [-0.286, 10.28, 8.158], [3.474, 7.108, 8.163], [2.099, 9.277, 8.28], [-1.636, 12.461, 8.284], [5.819, 6.033, 8.284], [9.504, 2.892, 8.298], [5.03, 7.437, 8.42], [1.261, 10.648, 8.4], [8.62, 4.229, 8.4], [12.417, 1.13, 8.41], [7.461, 9.965, 8.414], [5.775, 0.408, 8.396], [11.239, 6.82, 8.391], [2.055, 3.585, 8.394], [5.034, 12.23, 8.769], [3.359, 2.713, 8.774], [8.786, 9.135, 8.84], [-0.316, 5.955, 8.796], [8.36, 0.53, 8.848], [4.636, 3.703, 8.856], [10.06, 10.134, 8.875], [0.96, 6.936, 8.858], [5.275, 8.095, 9.889], [1.486, 11.328, 9.868], [10.477, 7.267, 11.574], [-0.255, 1.811, 9.879], [4.674, 11.533, 10.195], [3.006, 1.989, 10.187], [8.458, 8.497, 10.281], [-0.578, 5.349, 10.288], [-0.644, 4.391, 10.397], [6.176, 8.046, 10.249], [9.17, 8.01, 10.768], [0.647, 1.822, 10.237], [2.395, 11.298, 10.208], [8.659, 4.885, 10.322], [11.144, 7.874, 11.914], [1.281, 13.784, 10.341], [5.1, 10.697, 10.423], [10.969, 6.527, 11.175]], "held_atoms": [0, 1, 2, 3, 4, 5, 6, 7, 8, 9, 10, 11, 12, 13, 14, 15, 16, 17, 18, 19, 20, 21, 22, 23, 24, 25, 26, 27, 28, 29, 30, 31, 32, 33, 34, 35, 36, 37, 38, 39], "kicked_atoms": [82, 109], "direction_of_the_kick": [0, 0, 1], "moves_of_over_0.2_Å_by_the_end_of_the_trial_at_41.5_eV": {"Si 40": [-0.03, 0.12, 0.18], "Si 41": [0.12, -0.07, 0.16], "O 50": [-0.21, -0.34, 0.1], "O 52": [-0.1, 0.86, 0.4], "O 53": [0.81, -0.12, 0.24], "O 58": [0.21, 0.19, 0.95], "Si 68": [-0.18, 0.29, 0.47], "Si 69": [0.23, 0.06, 0.41], "O 72": [-0.07, 0.55, 0.22], "O 73": [-0.18, 0.4, 1.51], "O 77": [-0.27, 0.02, -0.04], "O 79": [-0.35, -0.34, 1.45], "Si 82": [-0.19, -0.6, 5.48], "O 86": [0.13, 0.18, 0.01], "H 104": [0.35, 0.21, 0.25], "Cl 109": [-0.07, -0.58, 7.6], "H 110": [-0.1, -0.34, 0.43], "H 112": [-0.19, -0.17, -0.09]}}, "notes_on_the_results": {"doubts": ["A kick of 22.54 eV already tears Cl off the Si, which stays. So the kick that the Si needs doesn't show how strongly it's held."]}, "run_times": ["r²SCAN relaxation in VASP (114 atoms): 710 s on 32 vCPUs (AMD EPYC).", "single point in VASP (r²SCAN), 7 runs (112 to 114 atoms): 96 to 1,257 s each on 32 vCPUs (AMD EPYC, Intel Xeon).", "single points of a free atom or molecule in VASP, in several spin states (r²SCAN), 4 runs (2 atoms): 34 to 172 s each on 16 vCPUs (AMD EPYC, Intel Xeon).", "a leg of a r²SCAN trajectory in VASP, 21 runs (114 atoms): 765 to 5,102 s each on 32 vCPUs (AMD EPYC, Intel Xeon).", "single points in VASP (r²SCAN, r²SCAN+rVV10, PBEsol, RPBE), 2 runs (112 to 114 atoms): 144 to 762 s each on 32 vCPUs (Intel Xeon).", "single points of a free atom or molecule in VASP, in several spin states (r²SCAN, r²SCAN+rVV10, PBEsol, RPBE) (2 atoms): 64 s on 16 vCPUs (AMD EPYC).", "r²SCAN single point in VASP, with Bader's charges by critic2 (114 atoms): 139 s on 32 vCPUs (AMD EPYC).", "single points in VASP (r²SCAN, HSE06), 2 runs (112 to 114 atoms): 584 to 880 s each on 32 vCPUs (AMD EPYC, Intel Xeon).", "single points of a free atom or molecule in VASP, in several spin states (r²SCAN, HSE06) (2 atoms): 51 s on 16 vCPUs (AMD EPYC)."]}